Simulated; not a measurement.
{"formula": "Cs7Au5O2", "space_group": "Immm", "property": "electric field gradients and quadrupole couplings", "method": {"name": "r²SCAN", "program": "dft", "known_error": "These runs use's own PAW data, which differ from the ground state's."}, "notes": ["The gradients are for atoms at rest. Vzz is the tensor's principal value of largest size. A coupling is the size of eQVzz/h, for the isotope's tabulated quadrupole moment Q (Stone, IAEA, INDC(NDS)-0833, 2021). A site's number counts its element's sites in the structure's order.", "Spin–orbit coupling is left out, which can move the gradients at and beside Au. In our tests it moved some heavy elements' by next to nothing, and Bi's in Bi₂Se₃ by over half.", "The remaining notes are on the crystal's structure and ground state.", "In an intermetallic compound, boride, carbide or silicide of a transition metal, the gap in r²SCAN can be too wide as well as too narrow.", "With spin–orbit coupling a gap in r²SCAN is usually too narrow, so it needn't be nearer the real one than the gap without."], "values": {"sites": {"Cs1": {"Vzz_1e21_V_per_m2": -22.8, "asymmetry": 0.23, "isotope": "133Cs", "quadrupole_coupling_size_MHz": 1.89, "highest_NQR_line_MHz": 0.403}, "Cs2": {"Vzz_1e21_V_per_m2": -18.8, "asymmetry": 0.03, "isotope": "133Cs", "quadrupole_coupling_size_MHz": 1.56, "highest_NQR_line_MHz": 0.334}, "Cs3": {"Vzz_1e21_V_per_m2": -9.7, "asymmetry": 0.19, "isotope": "133Cs", "quadrupole_coupling_size_MHz": 0.805, "highest_NQR_line_MHz": 0.172}, "Au1": {"Vzz_1e21_V_per_m2": -60.0, "asymmetry": 0.03, "Vzz_axis": "along b (towards a neighbouring O)", "isotope": "197Au", "quadrupole_coupling_size_MHz": 794, "highest_NQR_line_MHz": 397}, "Au2": {"Vzz_1e21_V_per_m2": 2.83, "asymmetry": 0.79, "Vzz_axis": "along b", "isotope": "197Au", "quadrupole_coupling_size_MHz": 37.4, "highest_NQR_line_MHz": 20.6}, "Au3": {"Vzz_1e21_V_per_m2": 1.27, "asymmetry": 0.4, "Vzz_axis": "along b", "isotope": "197Au", "quadrupole_coupling_size_MHz": 16.8, "highest_NQR_line_MHz": 8.63}, "O": {"Vzz_1e21_V_per_m2": 10.6, "asymmetry": 0.06, "isotope": "17O", "quadrupole_coupling_size_MHz": 6.56, "highest_NQR_line_MHz": 1.97}}}, "structure": {"cell": {"a": 6.03, "b": 9.663, "c": 17.235}, "sites": [["Cs", "2a", 0, 0, 0], ["Cs", "4h", 0, 0.2093, 0.5], ["Cs", "8l", 0, 0.2801, 0.1687], ["Au", "2d", 0.5, 0, 0.5], ["Au", "4i", 0, 0, 0.3133], ["Au", "4j", 0.5, 0, 0.1467], ["O", "4g", 0, 0.2918, 0]], "relaxed_in": "r²SCAN", "starting_structure": "a measured one from the Crystallography Open Database"}, "ground_state": {"method": "r²SCAN", "program": "dft", "energy_above_hull_meV_per_atom": 0, "magnetic_order": "none"}, "notes_on_the_results": {"notes": ["By Löwdin's projections in the DFT code, Au1's d orbitals hold 9.44 electrons, and dxy + dx²−y² − (dxz + dyz)/2 − dz² is +0.40, with z along the axis of Vzz; Au2's d orbitals hold 9.83 electrons, and dxy + dx²−y² − (dxz + dyz)/2 − dz² is +0.01, with z along the axis of Vzz; Au3's d orbitals hold 9.84 electrons, and dxy + dx²−y² − (dxz + dyz)/2 − dz² is 0.00, with z along the axis of Vzz. These counts move charge from anions to cations, so they compare only between sites with like neighbours, and to about 0.03 electron. A positive imbalance makes Vzz more positive, but uneven p orbitals, which aren't counted, often outweigh it.", "The gradient at Au1, Au2 and Au3 is less sure than the known error says. Those of linear gold(I) were 11 to 38% too small, and those of square-planar gold(III) up to 1.9 mm/s off, most of all where the measured one is near zero."]}, "run_times": {"this_property": ["r²SCAN single point with electric field gradients (14 atoms, 96 k-points): 66 s on 4 vCPUs (Intel Xeon).", "r²SCAN single point (14 atoms, 96 k-points): 32 s on 4 vCPUs (AMD EPYC).", "Together these used 6.5 vCPU-minutes."]}}